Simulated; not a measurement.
{"formula": "CaMnP2O7", "space_group": "P2_1/c", "property": "Bader charges", "method": {"name": "r²SCAN+U (U = 1.7 eV on Mn), with Bader's analysis of the density", "program": "our DFT code", "known_error": "In our tests on over 100 crystals, our DFT code's and VASP's mean charges of an element differed by 0.01 e in the median, and by about 0.3 e at most, in perchlorates, where our DFT code's match a calculation with all the electrons."}, "notes": ["Sites are numbered by element in the order of the structure's list, and are given only where an element's atoms differ by 0.05 e or more.", "A Bader charge is not an oxidation state: in a salt it's usually smaller, and in an alloy it also counts how the atoms share the space.", "Our own script averages the atoms' charges, and gives any maximum of the density on a bond between two like atoms of a non-metal or metalloid to those atoms.", "The remaining notes are on the crystal's structure and ground state.", "In our tests on oxides of divalent Mn or Ni, the gap in r²SCAN with a U was mostly too narrow, by up to 1.8 eV.", "r²SCAN+U can choose the wrong magnetic order, or give one to a crystal that really has none."], "caution": "The crystal's structure or ground state is in some doubt; see the notes after the results.", "values": {"mean_charges_e": {"Ca": 1.67, "Mn": 1.62, "P": 3.89, "O": -1.58}, "charges_of_unlike_sites_e": {"O1": -1.57, "O2": -1.57, "O3": -1.57, "O4": -1.64, "O5": -1.57, "O6": -1.58, "O7": -1.56}, "mean_basin_volumes_Å3": {"Ca": 12.2, "Mn": 10.5, "P": 2.8, "O": 15.1}}, "structure": {"cell": {"a": 7.376, "b": 8.848, "c": 9.165, "beta": 116.4}, "sites": [["Ca", "4e", 0.2397, 0.0552, 0.3835], ["Mn", "4e", 0.2615, 0.0608, 0.8776], ["P", "4e", 0.0326, 0.7503, 0.9693], ["P", "4e", 0.4616, 0.7378, 0.2718], ["O", "4e", 0.0125, 0.1078, 0.6349], ["O", "4e", 0.0487, 0.6083, 0.3818], ["O", "4e", 0.11, 0.2328, 0.9531], ["O", "4e", 0.25, 0.7108, 0.1148], ["O", "4e", 0.3853, 0.2443, 0.2967], ["O", "4e", 0.4567, 0.6178, 0.8596], ["O", "4e", 0.4839, 0.5974, 0.3758]], "relaxed_in": "r²SCAN+U (U = 1.7 eV on Mn)", "starting_structure": "a calculated one from the Materials Project"}, "ground_state": {"method": "r²SCAN+U", "program": "our DFT code", "energy_above_hull_meV_per_atom": 18, "magnetic_order": "antiferromagnetic"}, "notes_on_the_results": {"notes": ["The remaining notes are on the crystal's structure and ground state.", "The crystal lies 18 meV per atom above another structure of this formula, a measured one (COD 4030862) in space group P-1."]}, "run_times": {"this_property": ["Our DFT code, r²SCAN+U single point with Bader charges (44 atoms, 72 k-points, spin-polarised): 2.5 min on 16 vCPUs (Intel Xeon)."]}}